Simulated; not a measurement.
{"formula": "Sr2SnSe4", "space_group": "P2_1/m", "property": "orbital make-up of the electronic states", "method": {"name": "r²SCAN+rVV10, with Löwdin's projections of the states", "program": "our DFT code", "known_error": "In our tests on 61 crystals, our DFT code and VASP agreed within 0.05 eV on a centre and 1 point on a share nine times in ten, but another choice of orbitals often changes a share by 10 to 60% of itself, and typically moves a centre by 0.1 eV, or by 0.3 for an early metal's d and 0.7 for a metal's p."}, "notes": ["Our DFT code projects the states on free atoms' orbitals, made orthogonal by Löwdin's method, and our own script averages over energy, so counts and shares are approximate.", "A shell's centre is the mean energy of the middle 80% of its filled states, over all its element's atoms, and its marks are the means around their 10% and 90% points. Its count includes its share of the bonds, so a formally empty shell has one too.", "Energies are from the valence-band top, and states are counted down to −17 eV. A shell may have gaps between its marks, so its centre is a mean and needn't be a level. Weight in a distant band can pull a mark far out, and the centre too.", "The shares of the highest filled and the lowest empty state are means over any states that are degenerate with them. Those within 0.3 eV can differ, since a flatter band nearby can outweigh that state.", "The rest of the states lies in shells that aren't named, such as most elements' outer s, or in no orbital, as between the atoms. Most metals' empty p shells aren't projected on, so their neighbours' counts and shares take in part of that weight.", "The empty d shell of Sr is projected on for the shares, and not for the counts.", "The d shell of Sr is wide enough to take in part of the neighbours' states, so its weight in the filled states can be too high.", "These states are calculated without spin–orbit coupling, which would split Se 4p and Sn 5p.", "The remaining notes are on the crystal's structure and ground state.", "The gap in r²SCAN+rVV10 is typically 20 to 30% too narrow, by our tests."], "values": {"filled_shells": {"Sn 5s": {"electrons_per_atom": 1.2, "centre_eV": -8.27, "lower_mark_eV": -13.1, "upper_mark_eV": -6.6}, "Sn 5p": {"electrons_per_atom": 2.2, "centre_eV": null, "lower_mark_eV": null, "upper_mark_eV": -2.5}, "Se 4p": {"electrons_per_atom": 5.0, "centre_eV": -1.92, "lower_mark_eV": -4.0, "upper_mark_eV": -0.7}}, "shares_within_0.3_eV_of_the_valence_band_top_percent": {"Se 4p": 96, "Sr 4d": 1, "the rest": 2}, "shares_within_0.3_eV_of_the_conduction_band_bottom_percent": {"Se 4p": 44, "Sn 5s": 31, "Sr 4d": 7, "Sn 5p": 2, "the rest": 17}, "shares_of_the_highest_filled_state_percent": {"Se 4p": 97, "Sr 4d": 1, "the rest": 1}, "shares_of_the_lowest_empty_state_percent": {"Se 4p": 40, "Sn 5s": 25, "Sr 4d": 3, "Sn 5p": 3, "the rest": 30}}, "structure": {"cell": {"a": 7.216, "b": 7.162, "c": 8.464, "beta": 107.38}, "sites": [["Sr", "2e", 0.2281, 0.25, 0.0598], ["Sr", "2e", 0.2386, 0.25, 0.5574], ["Sn", "2e", 0.761, 0.25, 0.1914], ["Se", "2e", 0.567, 0.25, 0.8926], ["Se", "2e", 0.5715, 0.25, 0.3945], ["Se", "4f", 0.0048, 0.5129, 0.2543]], "relaxed_in": "r²SCAN+rVV10", "starting_structure": "a calculated one from the Alexandria database"}, "ground_state": {"method": "r²SCAN+rVV10", "program": "our DFT code", "energy_above_hull_meV_per_atom": 51, "magnetic_order": "none"}, "notes_on_the_results": {"notes": ["Part of Sn 5p lies far down, among the s bands, which pull its lower mark down to −12.2 eV, and can pull its centre too, which comes out at −5.28 eV, so neither is given as a value.", "The remaining notes are on the crystal's structure and ground state.", "Another structure of this formula, one built by analogy with a form of Sr₂GeSe₄, in space group Ama2, lies 38 meV per atom below the crystal."]}, "run_times": {"this_property": ["Our DFT code, r²SCAN+rVV10 single point with density of states, 2 runs (14 atoms, 48 k-points, 448-point k-mesh for the density of states): 56 to 58 s each on 16 vCPUs (AMD EPYC).", "Of these, the runs added for the analysis of the shells (methods run: r²SCAN+rVV10) used 15 vCPU-minutes.", "Of these, the runs added for the analysis of the band edges (methods run: r²SCAN+rVV10) used 15 vCPU-minutes.", "A calculation may also rest on runs that weren't added for it."]}}